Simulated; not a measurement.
{"formula": "K4U3Si4O17", "space_group": "C2/m", "property": "altermagnetism and spin splitting", "method": {"name": "r²SCAN+U (U = 1 eV on uranium)", "program": "dft", "known_error": "Its classing of a given order agreed with a second analysis for all 137 antiferromagnets in our tests, so it is as sure as the calculated order and structure."}, "notes": ["The values leave out spin–orbit coupling.", "The remaining notes are on the crystal's structure and ground state.", "The moments on uranium are the spins alone, without the orbital moment, which opposes the spin and is usually as large or larger. The real moments on uranium, and their order, may be quite different, or they may vanish.", "In our tests on UO₂, CeO₂ and CeF₃, the gap in r²SCAN+U was about 1 to 3 eV too narrow (against the measured gaps in Chen and Kaltsoyannis, J. Phys. Chem. C 126, 11426, 2022; Lukens et al., Chemical Science, 2023; and Itoh et al., Journal of Luminescence, 2009).", "With spin–orbit coupling a gap in r²SCAN+U is usually too narrow, so it needn't be nearer the real one than the gap without.", "r²SCAN+U can choose the wrong magnetic order, or give one to a crystal that really has none."], "caution": "The crystal's structure or ground state is in some doubt; see the notes after the results.", "values": {"is_altermagnet": false, "largest_spin_moment_within_a_sphere_μB": 1.65}, "structure": {"cell": {"a": 11.471, "b": 7.547, "c": 11.619, "beta": 107.92}, "sites": [["K", "4i", 0.2856, 0, 0.4742], ["K", "4i", 0.3385, 0, 0.0539], ["U", "2a", 0, 0, 0], ["U", "4i", 0.0604, 0, 0.6877], ["Si", "8j", 0.154, 0.2962, 0.2359], ["O", "2c", 0, 0, 0.5], ["O", "4i", 0.1136, 0, 0.8697], ["O", "4i", 0.3996, 0, 0.7895], ["O", "8j", 0.0818, 0.1996, 0.3187], ["O", "8j", 0.1302, 0.2062, 0.1042], ["O", "8j", 0.202, 0.1997, 0.6849]], "relaxed_in": "r²SCAN+U (U = 1 eV on uranium)", "starting_structure": "a guess, made by putting other elements into another crystal's structure, and relaxing or resizing it with learned potentials"}, "ground_state": {"method": "r²SCAN+U", "program": "dft", "energy_above_hull_meV_per_atom": 11, "magnetic_order": "antiferromagnetic"}, "notes_on_the_results": {"notes": ["In the calculated order, spins are parallel out to 3.90 Å, and opposed in all of the U2–U2 pairs at 4.15 Å. An element's sites are numbered as they come in the structure. The real crystal's pattern can be another.", "It isn't an altermagnet, since a translation takes one spin's atoms to the other's, which makes the two spins' bands the same at every k-point. None of the orders that were searched is one.", "The remaining notes are on the crystal's structure and ground state.", "The ground state's band edges weren't searched for again with spin–orbit coupling, so its gap with that may be too wide."]}}